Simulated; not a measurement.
{"formula": "NbRhSn", "space_group": "F-43m", "property": "piezoelectric response", "method": {"name": "r²SCAN, from the Berry phases and stresses of strained cells, the Born charges and the vibrations at Γ, at 0 K", "program": "dft", "known_error": "In our tests of r²SCAN on three crystals like wurtzite, d₃₃ was 2 to 20% from the measured one, and a soft crystal's coefficients, or those whose electrons' and atoms' parts largely cancel, can be much further off."}, "notes": ["The coefficients are the independent ones of one domain, in Voigt's notation, with x along a and y in the plane of a and b. e is for a held strain, and d for a free crystal. Both change sign in the inverted crystal.", "The values leave out spin–orbit coupling.", "The remaining notes are on the crystal's structure and ground state.", "In an intermetallic compound, boride, carbide or silicide of a transition metal, the gap in r²SCAN can be too wide as well as too narrow."], "caution": "The crystal's structure or ground state is in some doubt; see the notes after the results.", "values": {"largest_longitudinal_e_C_per_m2": 1.0, "largest_longitudinal_d_pC_per_N": 6.8, "largest_shear_d_pC_per_N": 11.8, "size_of_hydrostatic_d_pC_per_N": 0.0, "largest_longitudinal_g_mV_m_per_N": 23.6, "largest_thickness_coupling_k2_percent": 1.3, "largest_shear_thickness_coupling_k2_percent": 3.6, "largest_clamped_film_e31f_C_per_m2": 1.02, "largest_harvesting_figure_GPa": 3.7, "e_C_per_m2": {"e14": -0.87}, "d_pC_per_N": {"d14": -11.8}, "elastic_constants_GPa": {"C11": 260, "C12": 126, "C44": 73.5}}, "structure": {"cell": {"a": 6.165}, "sites": [["Nb", "4a", 0, 0, 0], ["Rh", "4c", 0.25, 0.25, 0.25], ["Sn", "4b", 0.5, 0.5, 0.5]], "relaxed_in": "r²SCAN", "starting_structure": "a calculated one from the Open Quantum Materials Database"}, "ground_state": {"method": "r²SCAN", "program": "dft", "energy_above_hull_meV_per_atom": 0, "magnetic_order": "none"}, "notes_on_the_results": {"notes": ["The longitudinal e is largest in size along [111], at −1.00 C/m². Of that, −0.38 comes from the electrons with the atoms held, and −0.62 from the atoms' shifts, to which the vibration at 221 cm⁻¹ (67% Rh, 19% Nb and 14% Sn, by kinetic energy) gives −1.08.", "A plate's most nearly longitudinal thickness vibration has a coupling k² of up to 1.3%, with the plate's normal along [111]. Along it, the static permittivity with the cell held is 31.5, and the stiffness against stretching is 269 GPa. A shear thickness vibration's k² is up to 3.6%, with the normal along [110]. Its motion is along (x, y, z) = (0.00, 0.00, 1.00), with an e of 0.87 C/m² in size and a stiffness at zero field of 73.5 GPa. The static permittivity along that normal is 31.5.", "In a film that its substrate holds in the plane, the transverse coefficient e₃₁,f, which is the charge on its faces for a stretch in the plane, is up to 1.02 C/m² in size, with the film's normal along (x, y, z) = (0.48, 0.48, 0.74). With that normal, e₃₁,f is +1.02 C/m² for a stretch along (x, y, z) = (0.71, −0.71, 0.00), against +0.63 for one across that. Of the +1.02, +0.39 comes from the electrons with the atoms held, and +0.63 from the atoms' shifts, to which the vibration at 221 cm⁻¹ (67% Rh, 19% Nb and 14% Sn, by kinetic energy) gives +1.10. The harvesting figure e₃₁,f²/ε is up to 3.7 GPa, with the normal along (x, y, z) = (0.48, 0.48, 0.74), where the film's relative permittivity is 32.0.", "In size, the largest longitudinal d is 6.8 pC/N, along [111]. The largest voltage coefficient g of a plate with electrodes on its faces, which is d over the free crystal's permittivity, both along its normal, is 23.6 mV m/N, along [111]. The largest shear coefficient of any cut is 11.8 pC/N in size, with the field along [001], and the shear in the plane normal to the field. The crystal isn't polar, so an equal pressure on all sides gives no polarisation.", "The remaining notes are on the crystal's structure and ground state.", "Learned potentials relaxed some other structures of this formula and put them higher, and DFT didn't calculate them, so one may still be lower."]}, "run_times": {"this_property": ["r²SCAN DFPT Γ-point phonons, permittivity and Born charges with their ground state (3 atoms, 7×7×7 k-mesh, further k-points of its own for the field's response): 27 s on 4 vCPUs (Intel Xeon).", "r²SCAN single point with Berry-phase polarisation, 3 runs (3 atoms, 8×8×8 k-mesh): 4 to 12 s each on 4 vCPUs, summing to 27 s.", "Together these used 3.6 vCPU-minutes."]}}